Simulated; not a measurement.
{"formula": "Pd5Pt4Ag", "space_group": "P4/mmm", "property": "magnetic moments under pressure", "method": {"name": "r²SCAN, from cells of slightly less and more volume with the shape and atoms relaxed, at 0 K", "program": "dft", "known_error": "In our tests of r²SCAN on three strongly magnetic metals, the net moment's fall with pressure was within 12% of the measured one in two of them, but three times too small in YFe₂, and in 29 crystals whose d ln m/d ln V was 1 or more, another meta-GGA found no magnetic order in half, and typically differed by a factor of two in the rest."}, "notes": ["The values leave out spin–orbit coupling."], "caution": "The crystal's structure or ground state is in some doubt; see the notes after the results.", "values": {"log_moment_slope_with_log_volume": 8.18, "hydrostatic_bulk_modulus_GPa": 199}, "structure": {"cell": {"a": 2.773, "c": 19.843}, "sites": [["Pd", "1a", 0, 0, 0], ["Pd", "2g", 0, 0, 0.1979], ["Pd", "2g", 0, 0, 0.3957], ["Pt", "2h", 0.5, 0.5, 0.0992], ["Pt", "2h", 0.5, 0.5, 0.2965], ["Ag", "1d", 0.5, 0.5, 0.5]], "relaxed_in": "r²SCAN", "starting_structure": "a calculated one from the Alexandria database"}, "ground_state": {"method": "r²SCAN", "program": "dft", "energy_above_hull_meV_per_atom": 16, "magnetic_order": "ferromagnetic", "kind_of_order_is_decided_in_this_method": false}, "notes_on_the_results": {"notes": ["With 2% less and more volume (steps of 0.02 in ln V), and the shape and atoms relaxed, in the same magnetic order, the pressure changes by +4.21 and −3.75 GPa, which is a bulk modulus of 199 GPa. Each 1% of volume changes a by 0.29% and c by 0.42%.", "The integral of the spin density's size, which is 0.26 μB per atom, changes by −16.90% when squeezed and by +15.81% when stretched, so d ln m/d ln V is 8.18. The net moment changes by −0.388 and +0.362 μB per formula unit.", "The remaining notes are on the crystal's structure and ground state.", "The magnetic order is undecided, since the lowest states are too close to rank with confidence. DFT often gives a metal weak moments that the real one lacks, so this one's may not be real.", "The moments vanish in a run with spin–orbit coupling, so the magnetic order that is given may exist only without it."]}, "run_times": {"this_property": ["r²SCAN relaxation in a fixed cell, 7 runs (10 atoms, 676 k-points, spin-polarised): from 19 s (1 step) to 35 s (3 steps) on 16 vCPUs (AMD EPYC), summing to 3.2 min."]}}